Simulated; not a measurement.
{"formula": "MgSb", "space_group": "Pbca", "property": "Mössbauer parameters", "of": {"nucleus": "121Sb"}, "method": {"name": "r²SCAN+rVV10", "program": "dft", "known_error": "In our tests its isomer shifts missed 16 measured ones by 0.5 mm/s on average, and its quadrupole couplings missed 83 measured ones of various elements, three of them Sb's, by 10% in the median."}, "notes": ["The parameters are for atoms at rest. Velocities are for the γ ray of 37.13 keV. The coupling is eQVzz, for the ground level's tabulated quadrupole moment Q of −543 mb (Stone, IAEA, INDC(NDS)-0833, 2021).", "The isomer shift is against InSb, from the density at the nucleus by a straight line that is fitted to the measured shifts of 16 sites. In our tests that line put InSb itself at +0.47 mm/s, and not at zero. How well it ranks similar crystals hasn't been tested.", "Spin–orbit coupling is left out, which can move the gradients at and beside Sb. In our tests it moved some heavy elements' by next to nothing, and Bi's in Bi₂Se₃ by over half.", "The remaining notes are on the crystal's structure and ground state.", "Without spin–orbit coupling, a narrow gap in r²SCAN+rVV10 of a compound of Sb, Te, Hg or Tl can be too wide as well as too narrow."], "values": {"sites": {"Sb": {"isomer_shift_mm_per_s": 0.5, "quadrupole_coupling_mm_per_s": -15.43, "Vzz_1e21_V_per_m2": 35.2, "asymmetry": 0.11, "Vzz_axis": "towards a neighbouring Sb"}}}, "structure": {"cell": {"a": 6.295, "b": 8.444, "c": 8.501}, "sites": [["Mg", "8c", 0.0302, 0.1227, 0.1439], ["Sb", "8c", 0.1534, 0.5742, 0.9016]], "relaxed_in": "r²SCAN+rVV10", "starting_structure": "a guess, made by putting other elements into another crystal's structure, and relaxing or resizing it with learned potentials"}, "ground_state": {"method": "r²SCAN+rVV10", "program": "dft", "energy_above_hull_meV_per_atom": 44, "magnetic_order": "none"}, "notes_on_the_results": {"notes": ["By Löwdin's projections, Sb's valence shell holds 1.78 s and 4.35 p electrons, of which the p orbital along the axis of Vzz holds 1.08 electrons, and the two across it 1.64 each on average. These counts move charge from anions to cations, so they compare only between sites with like neighbours, and to about 0.03 electron. In our tests such counts followed large changes of a gradient, but not always those of about 10%. In a few test crystals an s electron was worth about −19 mm/s of shift, and a p electron +1."]}, "run_times": {"this_property": ["r²SCAN+rVV10 single point with electric field gradients (16 atoms, 96 k-points): 13 s on 16 vCPUs (AMD EPYC).", "r²SCAN+rVV10 single point (16 atoms, 96 k-points): 14 s on 16 vCPUs (AMD EPYC).", "Together these used 7.2 vCPU-minutes."]}}